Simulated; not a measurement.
{"formula": "AgAuTa2S4", "space_group": "P-3m1", "property": "band gap", "method": {"name": "HSE06, without phonons or spin–orbit coupling, but for the values that name the coupling", "program": "dft", "known_error": "In our tests HSE06 closed several narrow gaps, of up to 0.3 eV, and an optical one of 0.75 eV. A zero can also be false where the real crystal has a lower symmetry."}, "notes": ["The calculation keeps the crystal's symmetry, so it could miss a gap that needs orbitals or charges to order, or atoms to pair.", "The remaining notes are on the crystal's structure and ground state.", "r²SCAN puts Cu's and Ag's filled d levels too high, so such a compound's gap is typically 0.6 to 1.1 eV too narrow, and can close."], "values": {"band_gap_eV": 0.0, "band_gap_with_spin_orbit_eV": 0.0}, "structure": {"cell": {"a": 3.327, "c": 15.639}, "sites": [["Ag", "1a", 0, 0, 0], ["Au", "1b", 0, 0, 0.5], ["Ta", "2d", "1/3", "2/3", 0.2526], ["S", "2c", 0, 0, 0.1537], ["S", "2c", 0, 0, 0.3511]], "relaxed_in": "r²SCAN", "starting_structure": "a calculated one from the Open Quantum Materials Database"}, "ground_state": {"method": "r²SCAN", "program": "dft", "energy_above_hull_meV_per_atom": 27, "band_gap_eV": 0.0, "band_gap_with_spin_orbit_eV": 0.0, "magnetic_order": "none"}, "notes_on_the_results": {"notes": ["The valence and conduction bands overlap, by at least 0.06 eV.", "When HSE06 is made self-consistent with spin–orbit coupling, any gap is still under 0.05 eV."]}, "run_times": {"this_property": ["HSE06 single point with band energies (8 atoms, 144 k-points, bands at 2 k-points): 25 s on 16 vCPUs (AMD EPYC).", "HSE06 single point (8 atoms, 144 k-points): 14 s on 16 vCPUs (AMD EPYC).", "HSE06+SOC single point with band energies (8 atoms, 144 k-points, bands at 2 k-points): 3.7 min on 16 vCPUs (AMD EPYC).", "Together these used 69 vCPU-minutes."]}}